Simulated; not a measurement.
{"series": "surface segregation, as the face changes (dopant: Sn; crystal: Ge; cover: Cl)", "what_changes": "the face", "about": "These values are gathered from the members' own records, and the series may have further members that aren't given here. A pair of members is compared in the methods that have both. The methods disagree on it if two put it in opposite orders, each by more than any stated margin, and it's otherwise too close to tell if one is within that margin. Signs are counted likewise. A percentage is null where the mean size is within the margin. Agreement between methods doesn't show that they're right.", "quantities": [{"quantity": "the segregation energy from a deep layer to the lowest site in the outermost layer of the atoms that it replaces, with any cover left in place, in eV", "methods_and_checks": ["Plane-wave PAW DFT on slabs in the DFT code, with no zero-point terms. The structures were relaxed with r²SCAN+rVV10, and any other method is a single point on those. This sort of step missed our check against measurements. Against 6 measured segregation enthalpies on Si(001) and Ge(001), r²SCAN+rVV10 was off by 0.29 eV on average (53% of their mean size), and too low in 4. On the same structures the error was 0.30 eV (53%) in HSE06-D3(BJ), 0.26 eV (47%) in rev-vdW-DF2, 0.28 eV (51%) in RPBE. Of 9 differences over 0.3 eV between those cases, r²SCAN+rVV10 had the right sign in 8, and was off by 0.39 eV (72%) on average. The references are all one laboratory's, from growth that may not have reached equilibrium, and no compound was checked. RPBE has no dispersion term, so can put a state that dispersion binds, as it does a large adsorbed molecule, far too high. The methods' agreement is therefore also counted without it. "], "members": [{"member": "(001)-2×1, in a cell of four dimers", "r²SCAN+rVV10": -0.27, "HSE06-D3(BJ)": -0.22, "rev-vdW-DF2": -0.25, "RPBE": -0.26}, {"member": "(110)", "r²SCAN+rVV10": -0.13, "HSE06-D3(BJ)": -0.04, "rev-vdW-DF2": -0.18, "RPBE": -0.18, "ωB97M-V": -0.06}], "agreement": {"margin": 0.03, "all methods but RPBE": {"on_each_member's_sign": {"agree": 2, "disagree": 0}, "on_each_pair's_order": {"agree": 1, "disagree": 0}}, "all methods": {"on_each_member's_sign": {"agree": 2, "disagree": 0}, "on_each_pair's_order": {"agree": 1, "disagree": 0}}, "HSE06-D3(BJ) against r²SCAN+rVV10": {"on_each_member's_sign": {"agree": 2, "disagree": 0}, "on_each_pair's_order": {"agree": 1, "disagree": 0}, "mean_difference": 0.07, "mean_absolute_difference_as_percent_of_the_mean_size": 35.0, "mean_absolute_difference_in_changes_between_members_as_percent_of_their_mean_size": 28.6}, "rev-vdW-DF2 against r²SCAN+rVV10": {"on_each_member's_sign": {"agree": 2, "disagree": 0}, "on_each_pair's_order": {"agree": 1, "disagree": 0}, "mean_difference": -0.015, "mean_absolute_difference_as_percent_of_the_mean_size": 17.5, "mean_absolute_difference_in_changes_between_members_as_percent_of_their_mean_size": 50.0}, "RPBE against r²SCAN+rVV10": {"on_each_member's_sign": {"agree": 2, "disagree": 0}, "on_each_pair's_order": {"agree": 1, "disagree": 0}, "mean_difference": -0.02, "mean_absolute_difference_as_percent_of_the_mean_size": 15.0, "mean_absolute_difference_in_changes_between_members_as_percent_of_their_mean_size": 42.9}}}, {"quantity": "the segregation energy from a deep layer to the lowest site in the second outermost layer of the atoms that it replaces, with any cover left in place, in eV", "methods_and_checks": ["Plane-wave PAW DFT on slabs in the DFT code, with no zero-point terms. The structures were relaxed with r²SCAN+rVV10, and any other method is a single point on those. This sort of step missed our check against measurements. Against 6 measured segregation enthalpies on Si(001) and Ge(001), r²SCAN+rVV10 was off by 0.29 eV on average (53% of their mean size), and too low in 4. On the same structures the error was 0.30 eV (53%) in HSE06-D3(BJ), 0.26 eV (47%) in rev-vdW-DF2, 0.28 eV (51%) in RPBE. Of 9 differences over 0.3 eV between those cases, r²SCAN+rVV10 had the right sign in 8, and was off by 0.39 eV (72%) on average. The references are all one laboratory's, from growth that may not have reached equilibrium, and no compound was checked. RPBE has no dispersion term, so can put a state that dispersion binds, as it does a large adsorbed molecule, far too high. The methods' agreement is therefore also counted without it. "], "members": [{"member": "(001)-2×1, in a cell of four dimers", "r²SCAN+rVV10": -0.04, "HSE06-D3(BJ)": -0.02, "rev-vdW-DF2": -0.03, "RPBE": -0.01}, {"member": "(110)", "r²SCAN+rVV10": -0.06, "HSE06-D3(BJ)": -0.02, "rev-vdW-DF2": -0.11, "RPBE": -0.09, "ωB97M-V": -0.03}], "agreement": {"margin": 0.03, "all methods but RPBE": {"on_each_member's_sign": {"agree": 0, "disagree": 0, "too_close_to_tell": 2}, "on_each_pair's_order": {"agree": 0, "disagree": 0, "too_close_to_tell": 1}}, "all methods": {"on_each_member's_sign": {"agree": 0, "disagree": 0, "too_close_to_tell": 2}, "on_each_pair's_order": {"agree": 0, "disagree": 0, "too_close_to_tell": 1}}, "HSE06-D3(BJ) against r²SCAN+rVV10": {"on_each_member's_sign": {"agree": 0, "disagree": 0, "too_close_to_tell": 2}, "on_each_pair's_order": {"agree": 0, "disagree": 0, "too_close_to_tell": 1}, "mean_difference": 0.03, "mean_absolute_difference_as_percent_of_the_mean_size": 60.0, "mean_absolute_difference_in_changes_between_members_as_percent_of_their_mean_size": null}, "rev-vdW-DF2 against r²SCAN+rVV10": {"on_each_member's_sign": {"agree": 1, "disagree": 0, "too_close_to_tell": 1}, "on_each_pair's_order": {"agree": 0, "disagree": 0, "too_close_to_tell": 1}, "mean_difference": -0.02, "mean_absolute_difference_as_percent_of_the_mean_size": 60.0, "mean_absolute_difference_in_changes_between_members_as_percent_of_their_mean_size": null}, "RPBE against r²SCAN+rVV10": {"on_each_member's_sign": {"agree": 1, "disagree": 0, "too_close_to_tell": 1}, "on_each_pair's_order": {"agree": 0, "disagree": 0, "too_close_to_tell": 1}, "mean_difference": 0.0, "mean_absolute_difference_as_percent_of_the_mean_size": 60.0, "mean_absolute_difference_in_changes_between_members_as_percent_of_their_mean_size": null}}}]}